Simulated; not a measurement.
{"formula": "Ca2IrN2", "space_group": "I4/mmm", "property": "electric field gradients and quadrupole couplings", "method": {"name": "r²SCAN", "program": "dft", "known_error": "These runs use the DFT code's usual PAW data, as the ground state did."}, "notes": ["The gradients are for atoms at rest. Vzz is the tensor's principal value of largest size. A coupling is the size of eQVzz/h, for the isotope's tabulated quadrupole moment Q (Stone, IAEA, INDC(NDS)-0833, 2021).", "Spin–orbit coupling is left out, which can move the gradients at and beside Ir. In our tests it moved some heavy elements' by next to nothing, and Bi's in Bi₂Se₃ by over half.", "The gradients are those of the magnetic state, whose order, uneven filling of the orbitals or slight distortion can give a site a gradient or an asymmetry that the structure's symmetry forbids. Where it makes a site's atoms differ, the largest is given. An NQR line leaves out the hyperfine field of that order, which would split it."], "caution": "Some of these results are doubtful; see the notes after them.", "structure": {"cell": {"a": 3.639, "c": 12.132}, "sites": [["Ca", "4e", 0, 0, 0.3521], ["Ir", "2a", 0, 0, 0], ["N", "4e", 0, 0, 0.1524]], "relaxed_in": "r²SCAN", "starting_structure": "a calculated one, made by putting other elements into a structure from the Materials Project or the Crystallography Open Database and relaxing it with the learned potential PET-OMat"}, "values": {"sites": {"Ca": {"Vzz_1e21_V_per_m2": 0.27, "asymmetry": 0.0, "isotope": "43Ca", "quadrupole_coupling_size_MHz": 0.266, "highest_NQR_line_MHz": 0.057}, "Ir": {"Vzz_1e21_V_per_m2": -69.1, "asymmetry": 0.0, "Vzz_axis": "along c (towards a neighbouring N)", "isotope": "191Ir", "quadrupole_coupling_size_MHz": 1363, "highest_NQR_line_MHz": 682}, "N": {"Vzz_1e21_V_per_m2": -5.77, "asymmetry": 0.0, "isotope": "14N", "quadrupole_coupling_size_MHz": 2.85, "highest_NQR_line_MHz": 2.14}}}, "ground_state": {"method": "r²SCAN", "program": "dft", "energy_above_hull_meV_per_atom": 2, "magnetic_order": "antiferromagnetic"}, "notes_on_the_results": {"notes": ["By Löwdin's projections in the DFT code, Ir's d orbitals hold 7.58 electrons, and dxy + dx²−y² − (dxz + dyz)/2 − dz² is +1.18, with z along the axis of Vzz. These counts move charge from anions to cations, so they compare only between sites with like neighbours, and to about 0.03 electron. A positive imbalance makes Vzz more positive, but uneven p orbitals, which aren't counted, often outweigh it.", "The gradient at Ir is less sure than the known error says.", "At Ca and N, a coarser mesh of k-points may change the gradient by up to a quarter, or by 0.04 × 10²¹ V/m² where it is small.", "The remaining notes are on the crystal's structure and ground state.", "DFT often gives a metal weak moments that the real one lacks, so this one's may not be real."]}, "run_times": {"this_property": ["r²SCAN single point with electric field gradients (10 atoms, 2,420 k-points, spin-polarised): 5.7 min on 4 vCPUs (Intel Xeon).", "r²SCAN single point with electric field gradients on a coarser k-mesh as a check (10 atoms, 1,176 k-points, spin-polarised): 1.9 min on 4 vCPUs (Intel Xeon).", "r²SCAN single point (10 atoms, 600 k-points, spin-polarised): 18 s on 16 vCPUs (AMD EPYC).", "Together these used 35 vCPU-minutes."]}}